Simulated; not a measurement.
{"material": "HfO2 with La on 6.25% of the cation sites and Nb on 6.25% of the cation sites, stress-free", "series": ["Fluorite oxides with 2 La on cation sites and 2 Nb on cation sites, in a cell of 32 formula units, stress-free: the host changes", "HfO2 with 2 X on cation sites and 2 Nb on cation sites, in a cell of 32 formula units, stress-free: the element X changes", "HfO2 with n La on cation sites and n Nb on cation sites, in a cell of 32 formula units, stress-free: the number n changes", "HfO2 with 2 La on cation sites and 2 X on cation sites, in a cell of 32 formula units, stress-free: the element X changes"], "method": "Plane-wave PAW DFT in our DFT code, with static nuclei, in a neutral periodic cell of 32 formula units, Hf28La2Nb2O64. Structures were searched with the learned potential PET-MAD, which also proposed the steps, and relaxed on r²SCAN+rVV10's forces at the k-point (¼, ¼, ¼). Values in r²SCAN, PBEsol and LDA are each relaxed again in that functional, on its own lattice, and HSE06's are single points on the r²SCAN+rVV10 structures. Energies, gaps and charges are taken on four k-points that include Γ, after a search for lower electronic states, which also tries spin in the main method, and in the others if the gap is narrow. A gap is between the last filled and the first empty level there, a defect's included. The smooth cutoff is centred at 570 eV, or 510 eV in HSE06. The cell's edges are free and its angles held, but for the monoclinic phase's own. The polar phase's long axis is a, its polar and spacer layers alternate along b, and its polar axis is c. Space groups are those of the pure oxides. Each phase was tested for a plateau by relaxing its atoms further, towards 0.001 eV/Å, and then its cell if they moved, and any fall of over 0.5 meV per formula unit was kept. The cations are in one fixed quasi-random arrangement. Coordinations are Hoppe's effective ones, with their weighted bond lengths. The search for the tetragonal phase leans against forms in which Hf and Zr lose their eighth bond, and of two searches for a sevenfold phase, one that keeps it whole is preferred to one that half collapses. Two cells' levels are lined up by the mean electrostatic potential at their O atoms. There is no vibrational, surface or interface energy.", "known_errors": ["The checks against measurements give mean differences, for r²SCAN+rVV10 unless another method is named. Our marks were set beforehand. A value's is in brackets, and changes between compositions or stresses have to be within 50% of their size, with 80% going the right way.", "The polar phase's lattice constants, against measured ones of HfO2 with Ce, Y or Zr and of ZrO2: 0.6% off on 16 values (mark 1%). This met our marks.", "The HSE06 gap, against a film of Hf0.5Zr0.5O2: 6% too high on 1 value (mark 10%). This met our marks.", "The tetragonal phase's energy over the monoclinic's at 0 K, against the heats of that change in hot HfO2 and ZrO2: 28% too high on 2 values (mark 30%); the change is 98% off. This missed our marks.", "Whether the dopants with which one lab found a high remanent polarisation (Y, La, Sr, Ba, Nd, Sm and Er) favour polar over monoclinic HfO2, at 6.25%, more than those with a low one (Al, Ga, In, Mg, Co and Ni): 42 of 42 pairs go the right way. This met our marks. The order within either group wasn't tested.", "Which way HfO2's phases move with more Y, Sr, Ba, Mg or Ce, against experiment: 5 of 6 go the right way. This met our marks. The wrong one is Mg's.", "Other dopants weren't checked, nor the effects of vacancies or strain.", "VASP's r²SCAN+rVV10 differs by 6% on 23 energies (of 36 meV per formula unit on average).", "In undoped crystals, on 33 energies (of 47 meV per formula unit on average), the differences from the RPA are 6% for r²SCAN+rVV10, 33% for r²SCAN, 13% for PBEsol, 35% for LDA and 50% for HSE06.", "A doped cell's stress-free phases are searched twice, the second time harder. So a lower form may remain.", "Another quasi-random arrangement of the dopants changed 84 energies between phases by 24% on average, and 28 meV per formula unit at most."], "doubts": ["Some of these results are doubtful; see the notes after them."], "energy_over_the_polar_phase_meV_per_formula_unit": {"monoclinic (P2₁/c)": {"r²SCAN+rVV10": -22.5, "r²SCAN": -39.6, "PBEsol": -39.6, "LDA": -27.3, "HSE06": -47.8, "methods_agree_on_the_sign": "yes"}, "antipolar orthorhombic (Pbca)": {"r²SCAN+rVV10": -17.4, "r²SCAN": -12.9, "PBEsol": -14.2, "LDA": -16.8, "HSE06": -10.1, "methods_agree_on_the_sign": "yes"}, "tetragonal (P4₂/nmc)": {"r²SCAN+rVV10": 38.3, "r²SCAN": 37.5, "PBEsol": 34.8, "LDA": 31.1, "HSE06": 32.1, "methods_agree_on_the_sign": "yes"}, "non-polar orthorhombic (Pbcn)": {"r²SCAN+rVV10": 49.3, "r²SCAN": 9.0, "PBEsol": 48.8, "HSE06": -9.1, "methods_agree_on_the_sign": "no among these, but there is no value in LDA"}}, "lowest_of_these": {"r²SCAN+rVV10": "monoclinic", "r²SCAN": "monoclinic", "PBEsol": "monoclinic", "LDA": "monoclinic", "HSE06": "monoclinic"}, "r²SCAN+rVV10_over_the_polar_phase_in_two_other_quasi_random_arrangements_searched_once_meV_per_formula_unit": [{"monoclinic": -30.5, "antipolar": -19.7, "Pbcn": 35.4}, {"monoclinic": -25.1, "antipolar": -17.0, "tetragonal": 49.5, "Pbcn": 28.2}], "changes": {"from": "HfO2, stress-free", "the monoclinic (P2₁/c) phase's energy over the polar phase's, in meV per formula unit": {"r²SCAN+rVV10": 21.7, "r²SCAN": 22.1, "PBEsol": 21.2, "LDA": 22.3, "HSE06": 21.5, "methods_agree_on_the_sign": "yes"}, "the antipolar orthorhombic (Pbca) phase's energy over the polar phase's, in meV per formula unit": {"r²SCAN+rVV10": 2.4, "r²SCAN": 3.1, "PBEsol": 2.5, "LDA": 1.8, "HSE06": 3.3, "methods_agree_on_the_sign": "too close to tell"}, "the tetragonal (P4₂/nmc) phase's energy over the polar phase's, in meV per formula unit": {"r²SCAN+rVV10": -43.0, "r²SCAN": -45.2, "PBEsol": -40.5, "LDA": -37.2, "HSE06": -45.1, "methods_agree_on_the_sign": "yes"}, "the non-polar orthorhombic (Pbcn) phase's energy over the polar phase's, in meV per formula unit": {"r²SCAN+rVV10": -16.6, "r²SCAN": -11.4, "PBEsol": -13.8, "HSE06": -5.0, "methods_agree_on_the_sign": "yes among these, but there is no value in LDA"}, "the polar phase's gap, in eV": {"r²SCAN+rVV10": -1.5, "r²SCAN": -1.49, "PBEsol": -1.3, "LDA": -1.28, "HSE06": -1.55, "methods_agree_on_the_sign": "yes"}, "the polar phase's last filled and first empty levels, in eV": {"HSE06": [0.07, -1.49]}}, "phases": {"polar orthorhombic (Pca2₁)": {"search": "PET-MAD relaxed 51 starts, of which 51 kept this phase, and r²SCAN+rVV10 refined 2.", "r²SCAN+rVV10": {"a_b_c_A": [5.257, 5.058, 5.08], "volume_per_cation_site_A3": 33.77, "by_element": {"La": {"coordination": 6.8, "bond_A": 2.366, "bader_charge_e": 2.15}, "Hf": {"coordination": 6.7, "bond_A": 2.133, "bader_charge_e": 2.73}, "Nb": {"coordination": 6.4, "bond_A": 2.042, "bader_charge_e": 2.87}, "O": {"coordination": 3.3, "bond_A": 2.13, "bader_charge_e": -1.35}}, "mean_anion_shifts_from_fluorite_A": {"tetragonal_along_a": 0.352, "polar_along_c": 0.282, "antipolar_along_c": 0.278}, "rms_shift_from_the_pure_phase_A": 0.11}, "r²SCAN": {"a_b_c_A": [5.276, 5.07, 5.097]}, "PBEsol": {"a_b_c_A": [5.252, 5.056, 5.077]}, "LDA": {"a_b_c_A": [5.203, 5.017, 5.033]}, "gap_eV": {"r²SCAN+rVV10": 3.48, "r²SCAN": 3.49, "PBEsol": 3.08, "LDA": 3.09, "HSE06": 4.59}}, "monoclinic (P2₁/c)": {"search": "PET-MAD relaxed 51 starts, of which 51 kept this phase, and r²SCAN+rVV10 refined 2.", "r²SCAN+rVV10": {"a_b_c_A": [5.278, 5.124, 5.219], "angles_deg": [90.0, 90.0, 98.8], "volume_per_cation_site_A3": 34.86, "by_element": {"La": {"coordination": 6.7, "bond_A": 2.348, "bader_charge_e": 2.14}, "Hf": {"coordination": 6.7, "bond_A": 2.129, "bader_charge_e": 2.72}, "Nb": {"coordination": 6.4, "bond_A": 2.042, "bader_charge_e": 2.87}, "O": {"coordination": 3.3, "bond_A": 2.129, "bader_charge_e": -1.35}}}, "r²SCAN": {"a_b_c_A": [5.333, 5.15, 5.209], "angles_deg": [90.0, 90.0, 99.1]}, "PBEsol": {"a_b_c_A": [5.298, 5.131, 5.207], "angles_deg": [90.0, 90.0, 99.3]}, "LDA": {"a_b_c_A": [5.23, 5.082, 5.175], "angles_deg": [90.0, 90.0, 99.2]}, "gap_eV": {"r²SCAN+rVV10": 3.43, "r²SCAN": 3.41, "PBEsol": 3.0, "LDA": 3.03, "HSE06": 4.52}, "last_filled_and_first_empty_levels'_shifts_from_the_polar_phase_eV": {"HSE06": [0.02, -0.05]}}, "antipolar orthorhombic (Pbca)": {"search": "PET-MAD relaxed 51 starts, of which 51 kept this phase, and r²SCAN+rVV10 refined 2.", "r²SCAN+rVV10": {"a_b_c_A": [5.239, 5.031, 5.084], "volume_per_cation_site_A3": 33.5, "by_element": {"La": {"coordination": 6.9, "bond_A": 2.37, "bader_charge_e": 2.15}, "Hf": {"coordination": 6.8, "bond_A": 2.136, "bader_charge_e": 2.73}, "Nb": {"coordination": 6.7, "bond_A": 2.054, "bader_charge_e": 2.88}, "O": {"coordination": 3.3, "bond_A": 2.133, "bader_charge_e": -1.35}}}, "r²SCAN": {"a_b_c_A": [5.25, 5.046, 5.099]}, "PBEsol": {"a_b_c_A": [5.236, 5.03, 5.08]}, "LDA": {"a_b_c_A": [5.194, 4.988, 5.036]}, "gap_eV": {"r²SCAN+rVV10": 3.43, "r²SCAN": 3.43, "PBEsol": 3.03, "LDA": 3.04, "HSE06": 4.54}, "last_filled_and_first_empty_levels'_shifts_from_the_polar_phase_eV": {"HSE06": [-0.02, -0.07]}}, "tetragonal (P4₂/nmc)": {"search": "PET-MAD relaxed 99 starts, of which 99 kept this phase, and r²SCAN+rVV10 refined 9.", "r²SCAN+rVV10": {"a_b_c_A": [5.196, 5.108, 5.091], "volume_per_cation_site_A3": 33.78, "by_element": {"La": {"coordination": 7.7, "bond_A": 2.412, "bader_charge_e": 2.15}, "Hf": {"coordination": 6.6, "bond_A": 2.137, "bader_charge_e": 2.74}, "Nb": {"coordination": 4.4, "bond_A": 1.922, "bader_charge_e": 2.83}, "O": {"coordination": 3.2, "bond_A": 2.13, "bader_charge_e": -1.35}}, "rms_shift_from_the_pure_phase_A": 0.23, "share_of_Hf_and_Zr_with_eight_bonds_of_those_that_vacancies_allow": 0.64}, "r²SCAN": {"a_b_c_A": [5.227, 5.12, 5.101]}, "PBEsol": {"a_b_c_A": [5.186, 5.105, 5.088]}, "LDA": {"a_b_c_A": [5.124, 5.059, 5.034]}, "gap_eV": {"r²SCAN+rVV10": 3.69, "r²SCAN": 3.73, "PBEsol": 3.3, "LDA": 3.19, "HSE06": 4.81}, "last_filled_and_first_empty_levels'_shifts_from_the_polar_phase_eV": {"HSE06": [-0.04, 0.19]}}, "non-polar orthorhombic (Pbcn)": {"search": "PET-MAD relaxed 51 starts, of which 51 kept this phase, and r²SCAN+rVV10 refined 2.", "r²SCAN+rVV10": {"a_b_c_A": [5.669, 4.965, 5.196], "volume_per_cation_site_A3": 36.57, "by_element": {"La": {"coordination": 6.3, "bond_A": 2.375, "bader_charge_e": 2.17}, "Hf": {"coordination": 5.8, "bond_A": 2.083, "bader_charge_e": 2.73}, "Nb": {"coordination": 5.4, "bond_A": 1.982, "bader_charge_e": 2.89}, "O": {"coordination": 2.8, "bond_A": 2.08, "bader_charge_e": -1.35}}}, "r²SCAN": {"a_b_c_A": [5.748, 4.952, 5.236]}, "PBEsol": {"a_b_c_A": [5.678, 4.961, 5.195]}, "gap_eV": {"r²SCAN+rVV10": 3.95, "r²SCAN": 3.94, "PBEsol": 3.56, "HSE06": 5.06}, "last_filled_and_first_empty_levels'_shifts_from_the_polar_phase_eV": {"HSE06": [-0.28, 0.18]}}}, "r²SCAN+rVV10_structure_of_the_polar_phase": {"cell_A": [[10.514, 0.0, 0.0], [0.0, 10.117, 0.0], [0.0, 0.0, 10.16]], "fractional_positions": {"La": "0.0070 0.0012 0.0024; 0.5072 0.4994 0.5006", "Hf": "0.0168 0.0086 0.5008; 0.9855 0.2455 0.2534; 0.9855 0.2436 0.7496; 0.0150 0.5096 0.9996; 0.0173 0.5086 0.4996; 0.9825 0.7401 0.2553; 0.9823 0.7384 0.7451; 0.2359 0.0094 0.2498; 0.2345 0.0107 0.7492; 0.2639 0.2406 0.9968; 0.2655 0.2361 0.4969; 0.2336 0.5093 0.7532; 0.2708 0.7408 0.9987; 0.2639 0.7474 0.5032; 0.5182 0.0092 0.0001; 0.5154 0.0088 0.4966; 0.4872 0.2382 0.2465; 0.4831 0.2383 0.7532; 0.5161 0.5076 0.9999; 0.4859 0.7439 0.2496; 0.7352 0.0112 0.2507; 0.7357 0.0104 0.7504; 0.7661 0.2478 0.0035; 0.7703 0.2398 0.5016; 0.7351 0.5117 0.2490; 0.7348 0.5079 0.7511; 0.7653 0.7388 0.9977; 0.7650 0.7424 0.4994", "Nb": "0.2334 0.5098 0.2469; 0.4861 0.7452 0.7497", "O": "0.1395 0.1557 0.1341; 0.1190 0.1443 0.3768; 0.1325 0.1437 0.6238; 0.1288 0.1567 0.8680; 0.0693 0.4192 0.1875; 0.1907 0.4137 0.4216; 0.0707 0.4102 0.6785; 0.1853 0.4141 0.9326; 0.1413 0.6419 0.1277; 0.1137 0.6437 0.3759; 0.1355 0.6426 0.6243; 0.1160 0.6434 0.8751; 0.0769 0.9030 0.2036; 0.1873 0.9138 0.4383; 0.0685 0.9078 0.6810; 0.1980 0.9029 0.9207; 0.3836 0.1127 0.1227; 0.3690 0.0905 0.3738; 0.3830 0.1071 0.6237; 0.3690 0.1026 0.8752; 0.3138 0.3552 0.1815; 0.4278 0.3139 0.4192; 0.3235 0.3495 0.6692; 0.4312 0.3391 0.9319; 0.3843 0.6037 0.1276; 0.3490 0.6170 0.3649; 0.3804 0.6236 0.6405; 0.3699 0.6061 0.8775; 0.3251 0.8466 0.1704; 0.4372 0.8349 0.4325; 0.3248 0.8459 0.6816; 0.4435 0.8354 0.9227; 0.6333 0.1442 0.1231; 0.6173 0.1423 0.3721; 0.6339 0.1401 0.6241; 0.6129 0.1441 0.8761; 0.5659 0.4092 0.1816; 0.6969 0.4009 0.4192; 0.5749 0.4030 0.7030; 0.6858 0.4161 0.9382; 0.6317 0.6438 0.1221; 0.6268 0.6561 0.3682; 0.6345 0.6552 0.6354; 0.6130 0.6476 0.8734; 0.5697 0.9109 0.1800; 0.6845 0.9136 0.4335; 0.5627 0.9044 0.6852; 0.6874 0.9131 0.9313; 0.8732 0.1205 0.1374; 0.8697 0.1053 0.3787; 0.8869 0.1048 0.6269; 0.8547 0.1215 0.8678; 0.8251 0.3520 0.1764; 0.9422 0.3369 0.4339; 0.8209 0.3430 0.6768; 0.9393 0.3389 0.9329; 0.8855 0.6115 0.1237; 0.8684 0.6036 0.3751; 0.8826 0.6052 0.6220; 0.8661 0.5934 0.8746; 0.8237 0.8485 0.1712; 0.9323 0.8389 0.4317; 0.8168 0.8436 0.6771; 0.9257 0.8185 0.9164"}}, "notes_on_the_results": {"doubts": ["The cell that is listed as tetragonal is so only on average. It has distorted with the cell's own period, and only 64% of the Hf and Zr that could have eight bonds keep them. An undistorted tetragonal phase would lie higher.", "In LDA, the Pbcn phase relaxed to a structure nearer to the polar phase. It ended 0.11 Å rms from the pure polar phase, with 0 atoms over 0.7 Å from its sites, and 6% of the way to another variant of it."]}, "run_times": ["one phase's search with PET-MAD, and its r²SCAN+rVV10 relaxations in our DFT code, 20 runs (96 atoms): 157 to 1,379 s each on 8 vCPUs (AMD EPYC).", "tighter r²SCAN+rVV10 relaxations of the phases in our DFT code, 14 runs (96 atoms): 56 to 260 s each on 8 vCPUs (AMD EPYC, Intel Xeon).", "r²SCAN+rVV10 single points in our DFT code, with a search for lower electronic states and Bader charges (96 atoms): 1,598 s on 16 vCPUs (AMD EPYC).", "the phases, bands and saddle relaxed again in r²SCAN, in our DFT code, with steps from PET-MAD (96 atoms): 2,536 s on 8 vCPUs (AMD EPYC).", "tighter r²SCAN relaxations of the phases in our DFT code (96 atoms): 668 s on 8 vCPUs (Intel Xeon).", "r²SCAN single points in our DFT code, with a search for lower electronic states (96 atoms): 560 s on 16 vCPUs (AMD EPYC).", "the phases, bands and saddle relaxed again in PBEsol, in our DFT code, with steps from PET-MAD (96 atoms): 1,864 s on 8 vCPUs (AMD EPYC).", "tighter PBEsol relaxations of the phases in our DFT code (96 atoms): 626 s on 8 vCPUs (Intel Xeon).", "PBEsol single points in our DFT code, with a search for lower electronic states (96 atoms): 138 s on 16 vCPUs (AMD EPYC).", "the phases, bands and saddle relaxed again in LDA, in our DFT code, with steps from PET-MAD (96 atoms): 2,640 s on 8 vCPUs (AMD EPYC).", "tighter LDA relaxations of the phases in our DFT code (96 atoms): 150 s on 8 vCPUs (AMD EPYC).", "LDA single points in our DFT code, with a search for lower electronic states (96 atoms): 137 s on 16 vCPUs (AMD EPYC).", "HSE06 single points in our DFT code, with a search for lower electronic states (96 atoms): 82 s on one H200.", "r²SCAN+rVV10 single points in our DFT code, with a search for lower electronic states, 3 runs (96 atoms): 132 to 207 s each on 16 vCPUs (AMD EPYC, Intel Xeon).", "HSE06 single points in our DFT code, with a search for lower electronic states (96 atoms): 89 s on one H100."]}